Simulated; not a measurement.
{"formula": "Ba2CaMg16", "space_group": "R3m", "property": "Bader charges", "method": {"name": "r²SCAN, with Bader's analysis of the density", "program": "our DFT code", "known_error": "In our tests on over 100 crystals, our DFT code's and VASP's mean charges of an element differed by 0.01 e in the median, and by about 0.3 e at most, in perchlorates, where our DFT code's match a calculation with all the electrons."}, "notes": ["Sites are numbered by element in the order of the structure's list, and are given only where an element's atoms differ by 0.05 e or more.", "A Bader charge is not an oxidation state: in a salt it's usually smaller, and in an alloy it also counts how the atoms share the space.", "Our own script averages the atoms' charges, and gives any maximum of the density on a bond between two like atoms of a non-metal or metalloid to those atoms.", "Electrons between the atoms, as in an electride, count as an atom's unless the density has a maximum there."], "structure": {"cell": {"a": 10.772, "c": 15.602}, "sites": [["Ba", "3a", 0, 0, 0], ["Ba", "3a", 0, 0, 0.3159], ["Ca", "3a", 0, 0, 0.5665], ["Mg", "3a", 0, 0, 0.7713], ["Mg", "9b", 0.1644, 0.8356, 0.1443], ["Mg", "9b", 0.1668, 0.8332, 0.8355], ["Mg", "9b", 0.1699, 0.8301, 0.4906], ["Mg", "18c", 0.0005, 0.2986, 0.6579]], "relaxed_in": "r²SCAN", "starting_structure": "a calculated one from the Alexandria database"}, "values": {"mean_charges_e": {"Ba": 1.05, "Ca": 1.19, "Mg": -0.21}, "charges_of_unlike_sites_e": {"Mg1": -0.32, "Mg2": -0.34, "Mg3": -0.16, "Mg4": -0.36, "Mg5": -0.07}, "mean_basin_volumes_Å3": {"Ba": 32.6, "Ca": 17.5, "Mg": 27.5}}, "ground_state": {"method": "r²SCAN", "program": "our DFT code", "energy_above_hull_meV_per_atom": 14, "magnetic_order": "none"}, "run_times": {"this_property": ["Our DFT code, r²SCAN single point with Bader charges (19 atoms, 196 k-points): 29 s on 16 vCPUs (AMD EPYC)."]}}